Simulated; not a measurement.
{"formula": "MgIr2O6", "space_group": "P321", "property": "relaxed structure and formation energy", "method": {"name": "r²SCAN", "program": "Our DFT code, and our DFT code for spin–orbit coupling, in r²SCAN's locally collinear form", "known_error": "On oxides and halides in our tests, it missed measured formation enthalpies by 0.07 eV per atom and volumes by 1% on average. Its competing phases and elements may have used any of our builds. Put on one zero, their energies agreed within 0.13 meV per atom in nine of ten, but about one magnetic run in fifty ended in another state."}, "notes": ["A learned potential took the relaxation's first steps, and DFT finished it. No distortion of lower symmetry was looked for, except any that an order of spins or orbitals brings, so the crystal may be unstable against one.", "The values with spin–orbit coupling rest on a further run, with no atom moved and the spins started along c. All the others leave it out. In our tests on six compounds, our DFT code and VASP differed by 0.01 eV per atom on average in the coupling's effect on the formation energy.", "The hull is built from a list of measured and predicted phases of these elements, in the same method. Most of those were relaxed by a learned potential and then loosely by DFT, which in a few left the potential's cell as it was.", "In our tests the cohesive energies of 22 transition metals missed by 0.4 eV per atom on average, and a compound carries its elements' errors in proportion.", "The states at the Fermi level are averaged over about 0.1 eV.", "A label such as Mg1 counts that element's sites, in the structure's order.", "The formation energy is relative to hcp Mg, fcc Ir and O₂ molecules.", "Without a U, r²SCAN can turn an insulating oxide or halide with moments into a metal.", "The magnetic orders were compared without spin–orbit coupling, which is strong on Ir, and can change which is lowest.", "r²SCAN can give a metal moments that are too large, or that the real one lacks, and can choose the wrong order."], "caution": "Some of these results are doubtful; see the notes after them.", "structure": {"cell": {"a": 8.621, "c": 4.274}, "sites": [["Mg", "1a", 0, 0, 0], ["Mg", "2d", "1/3", "2/3", 0.4977], ["Ir", "3e", 0.3414, 0, 0], ["Ir", "3f", 0.675, 0, 0.5], ["O", "6g", 0.1075, 0.561, 0.2504], ["O", "6g", 0.1092, 0.2262, 0.2436], ["O", "6g", 0.2169, 0.4406, 0.745]], "relaxed_in": "r²SCAN", "before_relaxation": {"source": "a calculated one from the Alexandria database", "space_group": "P321", "cell": {"a": 8.736, "c": 4.299}, "sites": [["Mg", "1a", 0, 0, 0], ["Mg", "2d", "1/3", "2/3", 0.4986], ["Ir", "3e", 0.341, 0, 0], ["Ir", "3f", 0.6746, 0, 0.5], ["O", "6g", 0.1084, 0.561, 0.2512], ["O", "6g", 0.1096, 0.2254, 0.2429], ["O", "6g", 0.2167, 0.4415, 0.7454]]}}, "values": {"formation_energy_eV_per_atom": -1.258, "energy_above_hull_meV_per_atom": 90, "cohesive_energy_eV_per_atom": 4.93, "band_gap_eV": 0.0, "states_at_fermi_level_per_eV_per_atom": 0.47, "unenhanced_sommerfeld_coefficient_mJ_per_K2_per_mol_of_atoms": 1.1, "density_g_per_cm3": 9.14, "volume_Å3_per_atom": 10.19, "magnetic_order": "antiferromagnetic", "net_moment_μB_per_formula_unit": 0.0, "formation_energy_with_spin_orbit_eV_per_atom": -1.286, "band_gap_with_spin_orbit_eV": 0.0, "states_at_fermi_level_with_spin_orbit_per_eV_per_atom": 0.51, "dimensions_of_bonding": 3, "is_polar": false, "nearest_neighbours_Å": {"Ir–O": 1.95, "Mg–O": 1.98}, "neighbours": {"Mg1 and Mg2": "6 O at 1.98 to 1.99 Å [MgO₆ octahedron, angles 84 to 95°]", "Ir1 and Ir2": "6 O at 1.95 to 1.97 Å [IrO₆ octahedron, angles 84 to 95°]", "O1, O2 and O3": "2 Ir at 1.95 to 1.97 Å and 1 Mg at 1.98 to 1.99 Å"}, "shortest_distances_of_other_pairs_Å": {"Mg–Ir": 2.91, "Ir–Ir": 3.58}, "lowest_mixture_of_other_formulas": [{"formula": "IrO2", "space_group": "P4_2/mnm", "share_of_atoms": 0.667, "formation_energy_eV_per_atom": -0.949, "structure_is_from": "the Materials Project"}, {"formula": "MgO", "space_group": "Fm-3m", "share_of_atoms": 0.222, "formation_energy_eV_per_atom": -2.973, "structure_is_from": "the Materials Project"}, {"formula": "O2", "space_group": "C2/m", "share_of_atoms": 0.111, "formation_energy_eV_per_atom": -0.028, "structure_is_from": "the Materials Project"}], "energy_above_that_mixture_meV_per_atom": 38}, "notes_on_the_results": {"notes": ["Through its 6 O, each Mg shares edges with 3 Ir, and corners with 6 Ir. Through its 6 O, Ir1 shares an edge with 1 Mg, and corners with 4 Mg and 6 Ir (Ir–O–Ir 132°). Through its 6 O, Ir2 shares edges with 2 Mg, and corners with 2 Mg and 6 Ir (Ir–O–Ir 132°).", "The crystal lies 90 meV per atom above another structure of this formula, one built by analogy with a form of MgRu₂O₆, in space group P4_2/mnm. That structure has a formation energy of −1.348 eV per atom and 10.5 Å³ per atom, and is listed with 18 atoms in its primitive cell. On its own mesh of k-points, that structure's gap is zero in r²SCAN (a full calculation may find another magnetic order, and a gap that differs by about 1 eV).", "In its magnetic order, a distortion shifts atoms by up to 0.02 Å, which is averaged out in the structure that is given.", "By the formula's charges, its Ir has four 5d electrons, and in an octahedron spin–orbit coupling usually leaves such an ion with no moment (J = 0). So the real crystal may well have no moments on Ir, and no order of them. In our tests K₂OsBr₆ and Ba₂YIrO₆ kept their moments even with the coupling, though both are really non-magnetic (Warzanowski et al., doi:10.1103/PhysRevB.108.125120, 2023; and Hammerath et al., arXiv:1707.06027, 2017).", "The run with the coupling was started afresh, and also from larger moments. The starts ended within 0.1 meV per atom of each other, and the first is given.", "With spin–orbit coupling, Ir's spin density can point many ways within each atom, and r²SCAN has no unique form for that. The run with it takes the locally collinear form, which follows the spin's direction at each point. The gap and Ir's spin can depend strongly on that choice, and on the code. The projected form, which is our DFT code's default and takes only the spin along one axis, tends to give narrower gaps, and the multicollinear form wider ones. None is known to be the most accurate. We haven't tested this form's energies or densities of states against another code."]}, "run_times": {"relaxation_and_ground_state": ["The learned potential PET-MAD, first guess at the structure, which DFT may not use (27 atoms): 17 s on 4 vCPUs (Intel Xeon).", "Our DFT code, r²SCAN single point, 5 runs: from 19 s (27 atoms, 36 k-points, spin-polarised) to 3.4 min (54 atoms, 64 k-points, spin-polarised, light settings) on 4 vCPUs, summing to 5.2 min.", "Our DFT code, r²SCAN single point, 7 runs (spin-polarised): from 4 s (27 atoms, 128 k-points, light settings) to 8 s (27 atoms, 360 k-points) on one H100 GPU, summing to 38 s.", "Our DFT code, r²SCAN single point, 4 runs (spin-polarised): from 28 s (27 atoms, 128 k-points, light settings) to 2.4 min (54 atoms, 64 k-points, light settings) on 16 vCPUs, summing to 4.9 min.", "Our DFT code, r²SCAN relaxation (27 atoms, 180 k-points, spin-polarised, 6 steps): 2.1 min on 4 vCPUs (Intel Xeon 6975P-C).", "Our DFT code, r²SCAN relaxation, 3 runs (spin-polarised, 5 steps): from 1.7 min (54 atoms, 72 k-points) to 2.8 min (27 atoms, 180 k-points) on 16 vCPUs, summing to 7.0 min.", "Our DFT code, r²SCAN single point, with its SCF unconverged (54 atoms, 4×4×4 k-mesh, spin-polarised, light settings): 8.2 min on 16 vCPUs (AMD EPYC).", "Our DFT code, r²SCAN single point, with its SCF unconverged (27 atoms, 128 k-points, spin-polarised, light settings): 14 min on 4 vCPUs (Intel Xeon 6975P-C).", "Our DFT code, r²SCAN single point (54 atoms, 4×4×4 k-mesh, spin-polarised, light settings): 9.4 min on 32 vCPUs (Intel Xeon).", "Our DFT code, r²SCAN single point, 3 runs (spin-polarised, light settings): from 4.5 min (27 atoms, 128 k-points) to 12 min (54 atoms, 64 k-points) on 16 vCPUs (AMD EPYC), summing to 21 min.", "Our DFT code, r²SCAN single point, 2 runs (27 atoms, 128 k-points, spin-polarised, light settings): 9 to 12 s each on one H100 GPU.", "Our DFT code, r²SCAN single point with band energies (54 atoms, 180 k-points, bands at 155 k-points, spin-polarised): 13 s on one H100 GPU.", "Our DFT code, r²SCAN single point (54 atoms, 32 k-points, with the density of states on a finer mesh, spin-polarised): 3.6 min on 16 vCPUs (Intel Xeon).", "Our DFT code, r²SCAN+SOC single point, 2 runs (54 atoms, 32 k-points, with the density of states on a finer mesh): 68 min to 2.3 h each on 16 vCPUs (Intel Xeon).", "Together these used 73 vCPU-hours and 72 s of an H100."]}}